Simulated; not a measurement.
{"formula": "Cs4TlF5", "space_group": "I4", "property": "band gap", "method": {"name": "HSE06, without phonons or spin–orbit coupling, but for the values that name the coupling", "program": "dft", "known_error": "In our tests on ten halides of Tl or Pb, HSE06 without spin–orbit coupling missed the measured gap by 0.3 eV on average, either way."}, "notes": ["The change that spin–orbit coupling makes to the gap is from HSE06 made self-consistent with it.", "In our tests on five halides of Tl or Pb, HSE06's gap with the coupling was 0.4 to 1.0 eV narrower than the measured one.", "Coordinates of k are in the reciprocal axes of the conventional cell."], "values": {"band_gap_eV": 5.89, "gap_type": "indirect", "valence_top_at": "zone-boundary point k = (0.5, 0.5, 0.5)", "conduction_bottom_at": "zone-boundary point k = (0.5, 0.5, 0)", "least_direct_gap_eV": 5.99, "least_direct_gap_at": "zone-boundary point k = (0.5, 0, 0.5)", "band_gap_with_spin_orbit_eV": 5.55, "least_direct_gap_with_spin_orbit_eV": 5.62}, "structure": {"cell": {"a": 9.288, "c": 6.036}, "sites": [["Cs", "8c", 0.0994, 0.2966, 0], ["Tl", "2a", 0, 0, 0.5167], ["F", "2a", 0, 0, 0.1236], ["F", "8c", 0.0939, 0.2889, 0.4974]], "relaxed_in": "r²SCAN", "starting_structure": "a calculated one from the Alexandria database"}, "ground_state": {"method": "r²SCAN", "program": "dft", "energy_above_hull_meV_per_atom": 12, "band_gap_eV": 5.15, "band_gap_with_spin_orbit_eV": 4.77, "magnetic_order": "none"}, "run_times": {"this_property": ["HSE06 single point with band energies, 2 runs (10 atoms, 3×3×3 k-mesh): 13 s (bands at 4 k-points) and 29 s (bands at 5 k-points) on 16 vCPUs.", "HSE06+SOC single point with band energies (10 atoms, 3×3×3 k-mesh, bands at 4 k-points): 4.0 min on 16 vCPUs (Intel Xeon).", "Together these used 76 vCPU-minutes."]}}